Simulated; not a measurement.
{"formula": "ZrMnRuRh", "space_group": "F-43m", "property": "plasma frequency and Fermi velocity", "method": {"name": "r²SCAN", "program": "The DFT code and BoltzTraP2 26.3.1", "known_error": "In our tests on 28 metals, its plasma frequencies missed the measured ones by 13% in the median and were mostly too high, most of all in the magnets Fe and FeSn, at 1.7 and 2.6 times the measured."}, "notes": ["BoltzTraP2 interpolated the bands from 120 irreducible k-points. The sums over the Fermi surface are at 300 K, without spin–orbit coupling. The plasma frequency is Drude's, unscreened. All electrons are taken to have one mean free path λ, which isn't calculated. Correlations that make electrons heavier are left out.", "These are the figures of the magnetic order that is given, and can change much with that order.", "The remaining notes are on the crystal's structure and ground state.", "r²SCAN can give a metal moments that are too large, or that the real one lacks, and can choose the wrong order."], "structure": {"cell": {"a": 6.307}, "sites": [["Zr", "4a", 0, 0, 0], ["Mn", "4b", 0.5, 0.5, 0.5], ["Ru", "4c", 0.25, 0.25, 0.25], ["Rh", "4d", 0.75, 0.75, 0.75]], "relaxed_in": "r²SCAN", "starting_structure": "a calculated one from the Alexandria database"}, "values": {"plasma_frequency_eV": 3.98, "rms_fermi_velocity_1e5_m_per_s": 3.29, "resistivity_times_mean_free_path_1e-16_ohm_m2": 14.3, "spin_polarisation_of_current_percent": -32}, "ground_state": {"method": "r²SCAN", "program": "dft", "energy_above_hull_meV_per_atom": 30, "magnetic_order": "ferromagnetic"}, "notes_on_the_results": {"notes": ["The mean plasma frequency is 2.33 eV for the majority spin and 3.23 eV for the minority spin, which add in squares. In these sums the two spins have 0.77 and 0.11 states per eV and atom, with root-mean-square velocities of 2.06 and 7.51 × 10⁵ m/s. With one relaxation time, the current's spin polarisation is 32%, in favour of the minority spin."]}, "run_times": {"this_property": ["r²SCAN single point with band energies, 2 runs (4 atoms, 16×16×16 k-mesh, spin-polarised): 29 s (bands at 56 k-points) and 31 s (bands at 120 k-points) on 4 vCPUs (AMD EPYC).", "r²SCAN single point with band energies (4 atoms, 16×16×16 k-mesh, bands at 320 k-points, spin-polarised): 17 s on 16 vCPUs (AMD EPYC).", "BoltzTraP2, band interpolation and Boltzmann transport, 2 runs (4 atoms, 5 bands): 16 s (56 irreducible k-points) and 16 s (120 irreducible k-points) on 4 vCPUs (Intel Xeon).", "Together these used 11 vCPU-minutes."]}}